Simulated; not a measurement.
{"formula": "HfZrAu2Ga2", "space_group": "P-6m2", "property": "electric field gradients and quadrupole couplings", "method": {"name": "r²SCAN", "program": "dft", "known_error": "These runs use's own PAW data, which differ from the ground state's."}, "notes": ["The gradients are for atoms at rest. Vzz is the tensor's principal value of largest size. A coupling is the size of eQVzz/h, for the isotope's tabulated quadrupole moment Q (Stone, IAEA, INDC(NDS)-0833, 2021).", "Spin–orbit coupling is left out, which can move the gradients at and beside Hf and Au. In our tests it moved some heavy elements' by next to nothing, and Bi's in Bi₂Se₃ by over half."], "caution": "Some of these results are doubtful; see the notes after them.", "values": {"sites": {"Hf": {"Vzz_1e21_V_per_m2": -18.4, "asymmetry": 0.0, "isotope": "177Hf", "quadrupole_coupling_size_MHz": 1496, "highest_NQR_line_MHz": 321}, "Zr": {"Vzz_1e21_V_per_m2": -4.98, "asymmetry": 0.0, "isotope": "91Zr", "quadrupole_coupling_size_MHz": 21.2, "highest_NQR_line_MHz": 6.35}, "Au": {"Vzz_1e21_V_per_m2": 7.81, "asymmetry": 0.0, "Vzz_axis": "along c", "isotope": "197Au", "quadrupole_coupling_size_MHz": 103, "highest_NQR_line_MHz": 51.6}, "Ga": {"Vzz_1e21_V_per_m2": 6.77, "asymmetry": 0.0, "isotope": "69Ga", "quadrupole_coupling_size_MHz": 28.0, "highest_NQR_line_MHz": 14.0}}}, "structure": {"cell": {"a": 4.347, "c": 6.703}, "sites": [["Hf", "1a", 0, 0, 0], ["Zr", "1b", 0, 0, 0.5], ["Au", "2h", "1/3", "2/3", 0.2846], ["Ga", "2i", "2/3", "1/3", 0.2091]], "relaxed_in": "r²SCAN", "starting_structure": "a calculated one from the Open Quantum Materials Database"}, "ground_state": {"method": "r²SCAN", "program": "dft", "energy_above_hull_meV_per_atom": 24, "magnetic_order": "none"}, "notes_on_the_results": {"notes": ["By Löwdin's projections in the DFT code, Au's d orbitals hold 9.48 electrons, and dxy + dx²−y² − (dxz + dyz)/2 − dz² is −0.09, with z along the axis of Vzz. These counts move charge from anions to cations, so they compare only between sites with like neighbours, and to about 0.03 electron. A positive imbalance makes Vzz more positive, but uneven p orbitals, which aren't counted, often outweigh it.", "The gradient at Au is less sure than the known error says. Those of linear gold(I) were 11 to 38% too small, and those of square-planar gold(III) up to 1.9 mm/s off, most of all where the measured one is near zero.", "At Hf, Zr and Ga, a coarser mesh of k-points may change the gradient by up to a quarter, or by 0.04 × 10²¹ V/m² where it is small.", "The remaining notes are on the crystal's structure and ground state.", "The crystal lies 24 meV per atom above another structure of this formula, one from OQMD in space group P-6m2 too but with its atoms arranged differently."]}, "run_times": {"this_property": ["r²SCAN single point with electric field gradients (6 atoms, 4,332 k-points): 56 s on 4 vCPUs (Intel Xeon).", "r²SCAN single point with electric field gradients on a coarser k-mesh as a check (6 atoms, 2,250 k-points): 44 s on 4 vCPUs (Intel Xeon).", "r²SCAN single point (6 atoms, 1,152 k-points): 30 s on 4 vCPUs (AMD EPYC).", "Together these used 8.7 vCPU-minutes."]}}